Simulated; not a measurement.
{"formula": "La3In5", "space_group": "Cmcm", "property": "surface energy and work function", "of": {"face": "(1 1 0)", "termination": "In, with In at 0.42 Å and 2 La at 1.21 Å beneath it as cut"}, "method": {"name": "r²SCAN on a slab", "program": "dft", "known_error": "In our r²SCAN tests, work functions were 0.2 eV too low on average and up to 0.7 (37 faces of 16 crystals), and five elements' mean surface energies within 21% of measurement; compounds' are untested."}, "notes": ["The surface stress is rough: in our test on one face of a metal, it went from 0.8 to 1.9 N/m with the mesh and the thickness.", "The cut breaks 22.2 La–In (3.25 to 3.64 Å) and 2.8 In–In (3.62 Å) bonds per nm², for the two new faces together.", "The slab is bare and stoichiometric. A learned potential (PET-OMat) chose its cut and starting positions, from which r²SCAN relaxed it. A reconstruction may have been missed, and no other thickness was tried."], "values": {"surface_energy_J_per_m2": 0.88, "work_function_eV": 3.41, "tensile_surface_stress_averaged_over_directions_N_per_m": 0.3, "outer_atoms_move_out_from_slab_middle_A": {"In": -0.09}}, "structure": {"cell": {"a": 10.422, "b": 8.487, "c": 10.71}, "sites": [["La", "4c", 0, 0.1369, 0.25], ["La", "8e", 0.2968, 0, 0], ["In", "4c", 0, 0.5195, 0.25], ["In", "8f", 0, 0.1919, 0.5538], ["In", "8g", 0.2069, 0.7896, 0.25]], "relaxed_in": "r²SCAN", "starting_structure": "a calculated one from the Open Quantum Materials Database", "slab": {"atoms": 32, "thickness_A": 13.2, "surface_cell": {"a": 6.72, "b": 10.71, "gamma": 90.0}}}, "ground_state": {"method": "r²SCAN", "program": "dft", "energy_above_hull_meV_per_atom": 0, "magnetic_order": "none"}, "notes_on_the_results": {"notes": ["Another cut of this face gives 0.9 J/m²."]}, "run_times": {"this_property": ["The learned potential PET-OMat, first guess at the structure, which DFT may not use (16 atoms): 7 s on 4 vCPUs (Intel Xeon).", "The learned potential PET-OMat, screening and relaxations of candidate slabs, 3 runs (at most 112 atoms): from 37 s (1 face) to 5.0 min (14 faces) on 16 vCPUs (AMD EPYC), summing to 6.7 min.", "r²SCAN relaxation in a fixed cell, 6 runs (cell with vacuum): from 30 s (16 atoms, 36 k-points, 5 steps) to 2.4 min (32 atoms, 20 k-points, 6 steps) on 16 vCPUs (AMD EPYC), summing to 7.8 min.", "r²SCAN single point, 10 runs: from 27 s (16 atoms, 567 k-points) to 92 s (32 atoms, 42 k-points, cell with vacuum) on 16 vCPUs (AMD EPYC), summing to 10 min.", "Together these used 6.6 vCPU-hours.", "These runs were for 6 cuts of its faces together."]}}